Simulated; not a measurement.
{"series": "On α-AlF₃(01-12) with one added AlF₃ unit, one Al atom takes one Br after another", "what_changes": "their number", "about": "These values are gathered from the members' own records, and the series may have further members that aren't given here. A pair of members is compared in the methods that have both. The methods disagree on it if two put it in opposite orders, each by more than any stated margin, and it's otherwise too close to tell if one is within that margin. Signs are counted likewise. A percentage is null where the mean size is within the margin. Agreement between methods doesn't show that they're right.", "quantities": [{"quantity": "the energy to take up the last ligand from its acid, in eV", "methods_and_checks": ["A model of a step in thermal atomic layer etching. Materials and reagents are varied systematically, so this pair needn't be a known or workable etch. Each value is the energy of its equation's right side less the left, so a large positive one is a very unfavourable step. What isn't in square brackets is a gas. Each gas is the one written molecule, though some would condense or form dimers, as those of Al and Ga do strongly. Plane-wave PAW DFT, with no zero-point terms. Learned potentials proposed the structures, r²SCAN+rVV10 converged them, and any other method is a single point on those. RPBE has no dispersion term, so can put a state that dispersion binds, as it does a large adsorbed molecule, far too high. This sort missed our check against the temperatures at which chlorosilanes and TiCl₄ begin to etch fluoride powders, which tests only an order. Over 17 cases, the energy of an atom's whole removal from one flat face in r²SCAN+rVV10 put 28 of 38 like pairs (74%) in the measured order, where the mark was 75% and chance gives 50%. Those cases rest on seven slabs, and no other ligand or sort of surface was tested. With two or more ligands on the atom, one search alone can miss a far lower form. "], "members": [{"member": "1", "note": "[surface] + HBr → [Al with 1 Br] + HF.", "r²SCAN+rVV10": 0.36, "HSE06-D3(BJ)": 0.23, "rev-vdW-DF2": 0.36, "RPBE": 0.34, "ωB97M-V": 0.32}, {"member": "2", "note": "[Al with 1 Br] + HBr → [Al with 2 Br] + HF. With 2 Br, the Al atom has moved 3.3 Å from its site. By a learned potential, the surface with 2 Br on its Al atom and 2 F fewer is metastable by about 0.3 eV.", "r²SCAN+rVV10": 0.48, "HSE06-D3(BJ)": 0.34, "rev-vdW-DF2": 0.42, "RPBE": 0.57, "ωB97M-V": 0.42}, {"member": "3", "note": "[Al with 2 Br] + HBr → [Al with 3 Br] + HF. With 2 Br, the Al atom has moved 3.3 Å from its site. With 3 Br, the Al atom has moved 3.1 Å from its site. By a learned potential, the surface with 2 Br on its Al atom and 2 F fewer is metastable by about 0.3 eV.", "r²SCAN+rVV10": 0.53, "HSE06-D3(BJ)": 0.31, "rev-vdW-DF2": 0.49, "RPBE": 0.56, "ωB97M-V": 0.48}], "agreement": {"margin": 0.03, "all methods but RPBE": {"on_each_member's_sign": {"agree": 3, "disagree": 0}, "on_each_pair's_order": {"agree": 2, "disagree": 0, "too_close_to_tell": 1}}, "all methods": {"on_each_member's_sign": {"agree": 3, "disagree": 0}, "on_each_pair's_order": {"agree": 2, "disagree": 0, "too_close_to_tell": 1}}, "HSE06-D3(BJ) against r²SCAN+rVV10": {"on_each_member's_sign": {"agree": 3, "disagree": 0}, "on_each_pair's_order": {"agree": 2, "disagree": 0, "too_close_to_tell": 1}, "mean_difference": -0.163, "mean_absolute_difference_as_percent_of_the_mean_size": 35.8, "mean_absolute_difference_in_changes_between_members_as_percent_of_their_mean_size": 52.9}, "rev-vdW-DF2 against r²SCAN+rVV10": {"on_each_member's_sign": {"agree": 3, "disagree": 0}, "on_each_pair's_order": {"agree": 3, "disagree": 0}, "mean_difference": -0.0333, "mean_absolute_difference_as_percent_of_the_mean_size": 7.3, "mean_absolute_difference_in_changes_between_members_as_percent_of_their_mean_size": 35.3}, "ωB97M-V against r²SCAN+rVV10": {"on_each_member's_sign": {"agree": 3, "disagree": 0}, "on_each_pair's_order": {"agree": 3, "disagree": 0}, "mean_difference": -0.05, "mean_absolute_difference_as_percent_of_the_mean_size": 10.9, "mean_absolute_difference_in_changes_between_members_as_percent_of_their_mean_size": 11.8}, "RPBE against r²SCAN+rVV10": {"on_each_member's_sign": {"agree": 3, "disagree": 0}, "on_each_pair's_order": {"agree": 2, "disagree": 0, "too_close_to_tell": 1}, "mean_difference": 0.0333, "mean_absolute_difference_as_percent_of_the_mean_size": 10.2, "mean_absolute_difference_in_changes_between_members_as_percent_of_their_mean_size": 64.7}}}, {"quantity": "the energy for the atom to leave with its ligands, in eV", "methods_and_checks": ["A model of a step in thermal atomic layer etching. Materials and reagents are varied systematically, so this pair needn't be a known or workable etch. Each value is the energy of its equation's right side less the left, so a large positive one is a very unfavourable step. What isn't in square brackets is a gas. Each gas is the one written molecule, though some would condense or form dimers, as those of Al and Ga do strongly. Plane-wave PAW DFT, with no zero-point terms. Learned potentials proposed the structures, r²SCAN+rVV10 converged them, and any other method is a single point on those. RPBE has no dispersion term, so can put a state that dispersion binds, as it does a large adsorbed molecule, far too high. This sort missed our check against the temperatures at which chlorosilanes and TiCl₄ begin to etch fluoride powders, which tests only an order. Over 17 cases, the energy of an atom's whole removal from one flat face in r²SCAN+rVV10 put 28 of 38 like pairs (74%) in the measured order, where the mark was 75% and chance gives 50%. Those cases rest on seven slabs, and no other ligand or sort of surface was tested. With two or more ligands on the atom, one search alone can miss a far lower form. "], "members": [{"member": "1", "note": "[Al with 1 Br] → [vacancy] + AlF₂Br.", "r²SCAN+rVV10": 3.37, "HSE06-D3(BJ)": 3.1, "rev-vdW-DF2": 2.74, "RPBE": 1.67, "ωB97M-V": 3.21}, {"member": "2", "note": "[Al with 2 Br] → [vacancy] + AlFBr₂. With 2 Br, the Al atom has moved 3.3 Å from its site. By a learned potential, the surface with 2 Br on its Al atom and 2 F fewer is metastable by about 0.3 eV.", "r²SCAN+rVV10": 3.11, "HSE06-D3(BJ)": 2.89, "rev-vdW-DF2": 2.56, "RPBE": 1.3, "ωB97M-V": 3.01}, {"member": "3", "note": "[Al with 3 Br] → [vacancy] + AlBr₃. With 3 Br, the Al atom has moved 3.1 Å from its site.", "r²SCAN+rVV10": 2.81, "HSE06-D3(BJ)": 2.7, "rev-vdW-DF2": 2.31, "RPBE": 0.94, "ωB97M-V": 2.76}], "agreement": {"margin": 0.03, "all methods but RPBE": {"on_each_member's_sign": {"agree": 3, "disagree": 0}, "on_each_pair's_order": {"agree": 3, "disagree": 0}}, "all methods": {"on_each_member's_sign": {"agree": 3, "disagree": 0}, "on_each_pair's_order": {"agree": 3, "disagree": 0}}, "HSE06-D3(BJ) against r²SCAN+rVV10": {"on_each_member's_sign": {"agree": 3, "disagree": 0}, "on_each_pair's_order": {"agree": 3, "disagree": 0}, "mean_difference": -0.2, "mean_absolute_difference_as_percent_of_the_mean_size": 6.5, "mean_absolute_difference_in_changes_between_members_as_percent_of_their_mean_size": 28.6}, "rev-vdW-DF2 against r²SCAN+rVV10": {"on_each_member's_sign": {"agree": 3, "disagree": 0}, "on_each_pair's_order": {"agree": 3, "disagree": 0}, "mean_difference": -0.56, "mean_absolute_difference_as_percent_of_the_mean_size": 18.1, "mean_absolute_difference_in_changes_between_members_as_percent_of_their_mean_size": 23.2}, "ωB97M-V against r²SCAN+rVV10": {"on_each_member's_sign": {"agree": 3, "disagree": 0}, "on_each_pair's_order": {"agree": 3, "disagree": 0}, "mean_difference": -0.103, "mean_absolute_difference_as_percent_of_the_mean_size": 3.3, "mean_absolute_difference_in_changes_between_members_as_percent_of_their_mean_size": 19.6}, "RPBE against r²SCAN+rVV10": {"on_each_member's_sign": {"agree": 3, "disagree": 0}, "on_each_pair's_order": {"agree": 3, "disagree": 0}, "mean_difference": -1.79, "mean_absolute_difference_as_percent_of_the_mean_size": 57.9, "mean_absolute_difference_in_changes_between_members_as_percent_of_their_mean_size": 30.4}}}, {"quantity": "the energy of the whole removal from this site, in eV", "methods_and_checks": ["A model of a step in thermal atomic layer etching. Materials and reagents are varied systematically, so this pair needn't be a known or workable etch. Each value is the energy of its equation's right side less the left, so a large positive one is a very unfavourable step. What isn't in square brackets is a gas. Each gas is the one written molecule, though some would condense or form dimers, as those of Al and Ga do strongly. Plane-wave PAW DFT, with no zero-point terms. Learned potentials proposed the structures, r²SCAN+rVV10 converged them, and any other method is a single point on those. RPBE has no dispersion term, so can put a state that dispersion binds, as it does a large adsorbed molecule, far too high. This sort missed our check against the temperatures at which chlorosilanes and TiCl₄ begin to etch fluoride powders, which tests only an order. Over 17 cases, the energy of an atom's whole removal from one flat face in r²SCAN+rVV10 put 28 of 38 like pairs (74%) in the measured order, where the mark was 75% and chance gives 50%. Those cases rest on seven slabs, and no other ligand or sort of surface was tested. With two or more ligands on the atom, one search alone can miss a far lower form. "], "members": [{"member": "1", "note": "[surface] + HBr → [vacancy] + AlF₂Br + HF.", "r²SCAN+rVV10": 3.73, "HSE06-D3(BJ)": 3.33, "rev-vdW-DF2": 3.1, "RPBE": 2.01, "ωB97M-V": 3.53}, {"member": "2", "note": "[surface] + 2 HBr → [vacancy] + AlFBr₂ + 2 HF.", "r²SCAN+rVV10": 3.95, "HSE06-D3(BJ)": 3.46, "rev-vdW-DF2": 3.34, "RPBE": 2.2, "ωB97M-V": 3.75}, {"member": "3", "note": "[surface] + 3 HBr → [vacancy] + AlBr₃ + 3 HF.", "r²SCAN+rVV10": 4.18, "HSE06-D3(BJ)": 3.58, "rev-vdW-DF2": 3.58, "RPBE": 2.41, "ωB97M-V": 3.97}], "agreement": {"margin": 0.03, "all methods but RPBE": {"on_each_member's_sign": {"agree": 3, "disagree": 0}, "on_each_pair's_order": {"agree": 3, "disagree": 0}}, "all methods": {"on_each_member's_sign": {"agree": 3, "disagree": 0}, "on_each_pair's_order": {"agree": 3, "disagree": 0}}, "HSE06-D3(BJ) against r²SCAN+rVV10": {"on_each_member's_sign": {"agree": 3, "disagree": 0}, "on_each_pair's_order": {"agree": 3, "disagree": 0}, "mean_difference": -0.497, "mean_absolute_difference_as_percent_of_the_mean_size": 12.6, "mean_absolute_difference_in_changes_between_members_as_percent_of_their_mean_size": 44.4}, "rev-vdW-DF2 against r²SCAN+rVV10": {"on_each_member's_sign": {"agree": 3, "disagree": 0}, "on_each_pair's_order": {"agree": 3, "disagree": 0}, "mean_difference": -0.613, "mean_absolute_difference_as_percent_of_the_mean_size": 15.5, "mean_absolute_difference_in_changes_between_members_as_percent_of_their_mean_size": 6.7}, "ωB97M-V against r²SCAN+rVV10": {"on_each_member's_sign": {"agree": 3, "disagree": 0}, "on_each_pair's_order": {"agree": 3, "disagree": 0}, "mean_difference": -0.203, "mean_absolute_difference_as_percent_of_the_mean_size": 5.1, "mean_absolute_difference_in_changes_between_members_as_percent_of_their_mean_size": 2.2}, "RPBE against r²SCAN+rVV10": {"on_each_member's_sign": {"agree": 3, "disagree": 0}, "on_each_pair's_order": {"agree": 3, "disagree": 0}, "mean_difference": -1.75, "mean_absolute_difference_as_percent_of_the_mean_size": 44.2, "mean_absolute_difference_in_changes_between_members_as_percent_of_their_mean_size": 11.1}}}, {"quantity": "the energy of the whole removal from the bulk crystal, in eV", "methods_and_checks": ["A model of a step in thermal atomic layer etching. Materials and reagents are varied systematically, so this pair needn't be a known or workable etch. Each value is the energy of its equation's right side less the left, so a large positive one is a very unfavourable step. What isn't in square brackets is a gas. Each gas is the one written molecule, though some would condense or form dimers, as those of Al and Ga do strongly. Plane-wave PAW DFT, with no zero-point terms. Learned potentials proposed the structures, r²SCAN+rVV10 converged them, and any other method is a single point on those. RPBE has no dispersion term, so can put a state that dispersion binds, as it does a large adsorbed molecule, far too high. This sort missed our check against the temperatures at which chlorosilanes and TiCl₄ begin to etch fluoride powders, which tests only an order. Over 17 cases, the energy of an atom's whole removal from one flat face in r²SCAN+rVV10 put 28 of 38 like pairs (74%) in the measured order, where the mark was 75% and chance gives 50%. Those cases rest on seven slabs, and no other ligand or sort of surface was tested. With two or more ligands on the atom, one search alone can miss a far lower form. "], "members": [{"member": "1", "note": "[Al's share of the crystal] + HBr → AlF₂Br + HF.", "r²SCAN+rVV10": 3.65, "HSE06-D3(BJ)": 3.28, "rev-vdW-DF2": 3.07, "RPBE": 2.0, "ωB97M-V": 3.47}, {"member": "2", "note": "[Al's share of the crystal] + 2 HBr → AlFBr₂ + 2 HF.", "r²SCAN+rVV10": 3.87, "HSE06-D3(BJ)": 3.41, "rev-vdW-DF2": 3.32, "RPBE": 2.2, "ωB97M-V": 3.69}, {"member": "3", "note": "[Al's share of the crystal] + 3 HBr → AlBr₃ + 3 HF.", "r²SCAN+rVV10": 4.1, "HSE06-D3(BJ)": 3.52, "rev-vdW-DF2": 3.56, "RPBE": 2.4, "ωB97M-V": 3.91}], "agreement": {"margin": 0.03, "all methods but RPBE": {"on_each_member's_sign": {"agree": 3, "disagree": 0}, "on_each_pair's_order": {"agree": 3, "disagree": 0}}, "all methods": {"on_each_member's_sign": {"agree": 3, "disagree": 0}, "on_each_pair's_order": {"agree": 3, "disagree": 0}}, "HSE06-D3(BJ) against r²SCAN+rVV10": {"on_each_member's_sign": {"agree": 3, "disagree": 0}, "on_each_pair's_order": {"agree": 3, "disagree": 0}, "mean_difference": -0.47, "mean_absolute_difference_as_percent_of_the_mean_size": 12.1, "mean_absolute_difference_in_changes_between_members_as_percent_of_their_mean_size": 46.7}, "rev-vdW-DF2 against r²SCAN+rVV10": {"on_each_member's_sign": {"agree": 3, "disagree": 0}, "on_each_pair's_order": {"agree": 3, "disagree": 0}, "mean_difference": -0.557, "mean_absolute_difference_as_percent_of_the_mean_size": 14.4, "mean_absolute_difference_in_changes_between_members_as_percent_of_their_mean_size": 8.9}, "ωB97M-V against r²SCAN+rVV10": {"on_each_member's_sign": {"agree": 3, "disagree": 0}, "on_each_pair's_order": {"agree": 3, "disagree": 0}, "mean_difference": -0.183, "mean_absolute_difference_as_percent_of_the_mean_size": 4.7, "mean_absolute_difference_in_changes_between_members_as_percent_of_their_mean_size": 2.2}, "RPBE against r²SCAN+rVV10": {"on_each_member's_sign": {"agree": 3, "disagree": 0}, "on_each_pair's_order": {"agree": 3, "disagree": 0}, "mean_difference": -1.67, "mean_absolute_difference_as_percent_of_the_mean_size": 43.2, "mean_absolute_difference_in_changes_between_members_as_percent_of_their_mean_size": 11.1}}}, {"quantity": "the energy to take up the last ligand from another reagent, in eV", "methods_and_checks": ["A model of a step in thermal atomic layer etching. Materials and reagents are varied systematically, so this pair needn't be a known or workable etch. Each value is the energy of its equation's right side less the left, so a large positive one is a very unfavourable step. What isn't in square brackets is a gas. Each gas is the one written molecule, though some would condense or form dimers, as those of Al and Ga do strongly. Plane-wave PAW DFT, with no zero-point terms. Learned potentials proposed the structures, r²SCAN+rVV10 converged them, and any other method is a single point on those. RPBE has no dispersion term, so can put a state that dispersion binds, as it does a large adsorbed molecule, far too high. This sort missed our check against the temperatures at which chlorosilanes and TiCl₄ begin to etch fluoride powders, which tests only an order. Over 17 cases, the energy of an atom's whole removal from one flat face in r²SCAN+rVV10 put 28 of 38 like pairs (74%) in the measured order, where the mark was 75% and chance gives 50%. Those cases rest on seven slabs, and no other ligand or sort of surface was tested. With two or more ligands on the atom, one search alone can miss a far lower form. "], "members": [{"member": "1", "note": "[surface] + SiBr₄ → [Al with 1 Br] + SiFBr₃.", "r²SCAN+rVV10": -0.19, "HSE06-D3(BJ)": -0.17, "rev-vdW-DF2": -0.12, "RPBE": -0.12, "ωB97M-V": -0.22}, {"member": "2", "note": "[Al with 1 Br] + SiBr₄ → [Al with 2 Br] + SiFBr₃. With 2 Br, the Al atom has moved 3.3 Å from its site. By a learned potential, the surface with 2 Br on its Al atom and 2 F fewer is metastable by about 0.3 eV.", "r²SCAN+rVV10": -0.06, "HSE06-D3(BJ)": -0.07, "rev-vdW-DF2": -0.06, "RPBE": 0.11, "ωB97M-V": -0.11}, {"member": "3", "note": "[Al with 2 Br] + SiBr₄ → [Al with 3 Br] + SiFBr₃. With 2 Br, the Al atom has moved 3.3 Å from its site. With 3 Br, the Al atom has moved 3.1 Å from its site. By a learned potential, the surface with 2 Br on its Al atom and 2 F fewer is metastable by about 0.3 eV.", "r²SCAN+rVV10": -0.02, "HSE06-D3(BJ)": -0.1, "rev-vdW-DF2": 0.01, "RPBE": 0.1, "ωB97M-V": -0.06}], "agreement": {"margin": 0.03, "all methods but RPBE": {"on_each_member's_sign": {"agree": 2, "disagree": 0, "too_close_to_tell": 1}, "on_each_pair's_order": {"agree": 2, "disagree": 0, "too_close_to_tell": 1}}, "all methods": {"on_each_member's_sign": {"agree": 1, "disagree": 2}, "on_each_pair's_order": {"agree": 2, "disagree": 0, "too_close_to_tell": 1}}, "HSE06-D3(BJ) against r²SCAN+rVV10": {"on_each_member's_sign": {"agree": 2, "disagree": 0, "too_close_to_tell": 1}, "on_each_pair's_order": {"agree": 2, "disagree": 0, "too_close_to_tell": 1}, "mean_difference": -0.0233, "mean_absolute_difference_as_percent_of_the_mean_size": 40.7, "mean_absolute_difference_in_changes_between_members_as_percent_of_their_mean_size": 58.8}, "rev-vdW-DF2 against r²SCAN+rVV10": {"on_each_member's_sign": {"agree": 2, "disagree": 0, "too_close_to_tell": 1}, "on_each_pair's_order": {"agree": 3, "disagree": 0}, "mean_difference": 0.0333, "mean_absolute_difference_as_percent_of_the_mean_size": 37.0, "mean_absolute_difference_in_changes_between_members_as_percent_of_their_mean_size": 41.2}, "ωB97M-V against r²SCAN+rVV10": {"on_each_member's_sign": {"agree": 2, "disagree": 0, "too_close_to_tell": 1}, "on_each_pair's_order": {"agree": 3, "disagree": 0}, "mean_difference": -0.04, "mean_absolute_difference_as_percent_of_the_mean_size": 44.4, "mean_absolute_difference_in_changes_between_members_as_percent_of_their_mean_size": 11.8}, "RPBE against r²SCAN+rVV10": {"on_each_member's_sign": {"agree": 1, "disagree": 1, "too_close_to_tell": 1}, "on_each_pair's_order": {"agree": 2, "disagree": 0, "too_close_to_tell": 1}, "mean_difference": 0.12, "mean_absolute_difference_as_percent_of_the_mean_size": 133.3, "mean_absolute_difference_in_changes_between_members_as_percent_of_their_mean_size": 58.8}}}, {"quantity": "the energy of the whole removal from this site by that reagent, in eV", "methods_and_checks": ["A model of a step in thermal atomic layer etching. Materials and reagents are varied systematically, so this pair needn't be a known or workable etch. Each value is the energy of its equation's right side less the left, so a large positive one is a very unfavourable step. What isn't in square brackets is a gas. Each gas is the one written molecule, though some would condense or form dimers, as those of Al and Ga do strongly. Plane-wave PAW DFT, with no zero-point terms. Learned potentials proposed the structures, r²SCAN+rVV10 converged them, and any other method is a single point on those. RPBE has no dispersion term, so can put a state that dispersion binds, as it does a large adsorbed molecule, far too high. This sort missed our check against the temperatures at which chlorosilanes and TiCl₄ begin to etch fluoride powders, which tests only an order. Over 17 cases, the energy of an atom's whole removal from one flat face in r²SCAN+rVV10 put 28 of 38 like pairs (74%) in the measured order, where the mark was 75% and chance gives 50%. Those cases rest on seven slabs, and no other ligand or sort of surface was tested. With two or more ligands on the atom, one search alone can miss a far lower form. "], "members": [{"member": "1", "note": "[surface] + SiBr₄ → [vacancy] + AlF₂Br + SiFBr₃.", "r²SCAN+rVV10": 3.18, "HSE06-D3(BJ)": 2.93, "rev-vdW-DF2": 2.62, "RPBE": 1.55, "ωB97M-V": 2.99}, {"member": "2", "note": "[surface] + 2 SiBr₄ → [vacancy] + AlFBr₂ + 2 SiFBr₃.", "r²SCAN+rVV10": 2.85, "HSE06-D3(BJ)": 2.65, "rev-vdW-DF2": 2.38, "RPBE": 1.29, "ωB97M-V": 2.68}, {"member": "3", "note": "[surface] + 3 SiBr₄ → [vacancy] + AlBr₃ + 3 SiFBr₃.", "r²SCAN+rVV10": 2.53, "HSE06-D3(BJ)": 2.37, "rev-vdW-DF2": 2.14, "RPBE": 1.04, "ωB97M-V": 2.37}], "agreement": {"margin": 0.03, "all methods but RPBE": {"on_each_member's_sign": {"agree": 3, "disagree": 0}, "on_each_pair's_order": {"agree": 3, "disagree": 0}}, "all methods": {"on_each_member's_sign": {"agree": 3, "disagree": 0}, "on_each_pair's_order": {"agree": 3, "disagree": 0}}, "HSE06-D3(BJ) against r²SCAN+rVV10": {"on_each_member's_sign": {"agree": 3, "disagree": 0}, "on_each_pair's_order": {"agree": 3, "disagree": 0}, "mean_difference": -0.203, "mean_absolute_difference_as_percent_of_the_mean_size": 7.1, "mean_absolute_difference_in_changes_between_members_as_percent_of_their_mean_size": 13.8}, "rev-vdW-DF2 against r²SCAN+rVV10": {"on_each_member's_sign": {"agree": 3, "disagree": 0}, "on_each_pair's_order": {"agree": 3, "disagree": 0}, "mean_difference": -0.473, "mean_absolute_difference_as_percent_of_the_mean_size": 16.6, "mean_absolute_difference_in_changes_between_members_as_percent_of_their_mean_size": 26.2}, "ωB97M-V against r²SCAN+rVV10": {"on_each_member's_sign": {"agree": 3, "disagree": 0}, "on_each_pair's_order": {"agree": 3, "disagree": 0}, "mean_difference": -0.173, "mean_absolute_difference_as_percent_of_the_mean_size": 6.1, "mean_absolute_difference_in_changes_between_members_as_percent_of_their_mean_size": 4.6}, "RPBE against r²SCAN+rVV10": {"on_each_member's_sign": {"agree": 3, "disagree": 0}, "on_each_pair's_order": {"agree": 3, "disagree": 0}, "mean_difference": -1.56, "mean_absolute_difference_as_percent_of_the_mean_size": 54.7, "mean_absolute_difference_in_changes_between_members_as_percent_of_their_mean_size": 21.5}}}]}